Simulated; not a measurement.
{"formula": "K3Pr2DyTe6", "space_group": "C2/m", "property": "refractive index and optical absorption", "method": {"name": "r²SCAN+rVV10 by independent particles, moved to HSE06's gap, without excitons, local fields, phonons or spin–orbit coupling", "program": "our DFT code", "known_error": "We have no test with 4f electrons held in the core, and in our tests on 54 other crystals with direct gaps over 1.2 eV, it missed the refractive index measured below the gap by 3% on average."}, "notes": ["If p, d or f levels of Te form a band edge, spin–orbit coupling mixes them, which can brighten a weak or forbidden transition, though not one that parity forbids, and can shrink the spread between polarisations. The 4f electrons of Pr and Dy are held in the core, so every transition from or to them is missing, and the real crystal can absorb light below these onsets.", "The onsets share the error of HSE06's gap. In our tests on six semiconductors with 4f electrons in the core, HSE06's gap was narrower than the measured one, mostly an edge of absorption, by 0.35 eV on average and by up to 0.6.", "Coordinates of k are in the reciprocal axes of the conventional cell.", "The remaining notes are on the crystal's structure and ground state.", "Pr and Dy are calculated as trivalent, with their 4f electrons held in the core, so those moments and levels are left out. Their PAW files are pslibrary's, regenerated with an added f projector that was set by agreement with VASP.", "The gap in r²SCAN+rVV10 is typically 20 to 30% too narrow, by our tests.", "With spin–orbit coupling a gap in r²SCAN+rVV10 is usually too narrow, so it needn't be nearer the real one than the gap without.", "The ground state's values with spin–orbit coupling are our DFT code's without it, plus the changes that VASP finds in r²SCAN, since our DFT code can't add it with our PAW files that hold 4f electrons in the core."], "caution": "Some of these results are doubtful; see the notes after them.", "structure": {"cell": {"a": 7.901, "b": 13.686, "c": 8.527, "beta": 108.01}, "sites": [["K", "2a", 0, 0, 0], ["K", "4g", 0, 0.3303, 0], ["Pr", "4h", 0, 0.1662, 0.5], ["Dy", "2d", 0, 0.5, 0.5], ["Te", "4i", 0.249, 0, 0.7177], ["Te", "8j", 0.2341, 0.338, 0.7167]], "relaxed_in": "r²SCAN+rVV10", "starting_structure": "a calculated one from the Alexandria database"}, "values": {"refractive_index_at_long_wavelengths": 2.51, "electronic_permittivity": 6.28, "refractive_index_at_589_nm": 2.84, "refractive_index_at_589_nm_by_polarisation": {"perpendicular to the ab plane": 2.61, "along b": 2.95, "along a": 2.95}, "birefringence_at_long_wavelengths": 0.185, "birefringence_at_589_nm": 0.347, "abbe_number": null, "onset_of_direct_absorption_at_1_per_μm_eV": 2.68, "onset_above_band_gap_eV": 0.8, "onset_of_direct_absorption_at_10_per_μm_eV": 2.8, "direct_absorption_at_589_nm_per_μm": 0, "efficiency_of_an_ideal_solar_cell_0.5_μm_thick_by_direct_absorption_percent": 6.2}, "ground_state": {"method": "r²SCAN+rVV10", "program": "our DFT code", "energy_above_hull_meV_per_atom": 3, "magnetic_order_without_4f_moments": "none"}, "notes_on_the_results": {"notes": ["Every transition is moved up by 0.40 eV, which makes the least direct gap 2.46 eV, as in HSE06. The band gap in HSE06 is 1.88 eV, and without phonons nothing is absorbed between the two.", "The transition across r²SCAN+rVV10's least direct gap, at a point near k = (0, 0.84, 0), is forbidden or nearly so: its Kane energy 2|p|²/m is under 0.01 eV. The first transition at that point whose mean Kane energy is 1 eV or more lies 0.40 eV higher.", "Some polarisation reaches 1 per μm at 2.67 eV, and at 2.78 eV all of them do, a spread of 0.11 eV. The first polarisation lies at 4° from a and the last perpendicular to the ab plane, 84° apart.", "Up to 9 eV, the mean ε₂, smoothed by 0.1 eV, has peaks of 12 at 3.1 eV and 9.4 at 5.2 eV.", "The mean index rises by 0.4823 from 656 to 486 nm, for an Abbe number of 3.8, which doesn't count, since the crystal absorbs at or near those wavelengths.", "Sunlight (AM1.5G) offers 17.5 mA/cm² above the band gap of 1.88 eV, of which a film 500 nm thick on a mirror, with no reflection at its front, absorbs 4.4 by direct transitions. With only the radiative loss of a perfect absorber with that gap, a film's efficiency would be 6.2%. With so indirect a gap a real film also absorbs with a phonon's help, as silicon does, and could be far more efficient.", "Spin–orbit coupling, which is left out, narrows the least direct gap by an estimated 0.12 eV, and may move the onsets by as much.", "The remaining notes are on the crystal's structure and ground state.", "The ground state's band edges weren't searched for again with spin–orbit coupling, so its gap with that may be too wide."]}, "run_times": {"this_property": ["Our DFT code, HSE06 single point with band energies (12 atoms, 3×3×3 k-mesh, bands at 8 k-points): 7.6 min on 16 vCPUs (Intel Xeon).", "Our DFT code, r²SCAN+rVV10 single point with independent-particle optics (12 atoms, 36 k-points, 168 bands, k·p interpolation between the k-points): 2.4 min on 4 vCPUs (Intel Xeon).", "Our DFT code, r²SCAN+rVV10 single point with independent-particle optics (12 atoms, 36 k-points, 1 k-point for the optics, 41 empty bands): 72 s on 4 vCPUs (Intel Xeon).", "Together these used 2.3 vCPU-hours."]}}